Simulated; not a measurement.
{"formula": "La3Ni2RhPt6", "space_group": "R-3m", "property": "altermagnetism and spin splitting", "method": {"name": "r²SCAN", "program": "dft", "known_error": "Its classing of a given order agreed with a second analysis for all 137 antiferromagnets in our tests, so it is as sure as the calculated order and structure."}, "notes": ["The values leave out spin–orbit coupling.", "The remaining notes are on the crystal's structure and ground state.", "r²SCAN can give a metal moments that are too large, or that the real one lacks, and can choose the wrong order."], "structure": {"cell": {"a": 5.418, "c": 25.889}, "sites": [["La", "3a", 0, 0, 0], ["La", "6c", 0, 0, 0.1406], ["Ni", "6c", 0, 0, 0.333], ["Rh", "3b", 0, 0, 0.5], ["Pt", "18h", 0.1661, 0.8339, 0.2547]], "relaxed_in": "r²SCAN", "starting_structure": "a calculated one from the Open Quantum Materials Database"}, "values": {"is_altermagnet": false, "largest_spin_moment_within_a_sphere_μB": 0.53}, "ground_state": {"method": "r²SCAN", "program": "dft", "energy_above_hull_meV_per_atom": 10, "magnetic_order": "antiferromagnetic"}, "notes_on_the_results": {"notes": ["In the calculated order, spins are parallel out to 8.28 Å, and opposed in all of the Ni–Ni pairs at 8.65 Å and in all at 9.17 Å. The real crystal's pattern can be another.", "It isn't an altermagnet, since a translation takes one spin's atoms to the other's, which makes the two spins' bands the same at every k-point. None of the orders that were searched is one."]}}